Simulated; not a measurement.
{"property": "adsorption energy", "adsorbate": "aniline", "adsorbate_name": "aniline", "adsorbate_formula": "C6H7N", "surface": "bare monoclinic ZrO₂(-111)", "series": ["Adsorption of ammonia and the primary amines, RNH2, on bare monoclinic ZrO₂(-111), changing the group R", "Adsorption of substituted benzenes on bare monoclinic ZrO₂(-111), changing the substituent", "Adsorption of aniline on bare oxides, changing the oxide", "Adsorption of aniline on monoclinic ZrO₂(-111), changing how the surface is ended"], "definition": "The energy of the slab with one adsorbate, less those of the relaxed clean slab and the free adsorbate, so that a negative one means binding. It has no zero-point, thermal or spin–orbit term.", "method": "Plane-wave PAW DFT, with a dipole correction and Gaussian smearing of 0.01 eV, extrapolated to none. r²SCAN+rVV10 relaxed the slabs at a cutoff of 570 eV with the Γ point. rev-vdW-DF2, RPBE-D3, HSE06-D3 and ωB97M-V are self-consistent single points on those structures, at 510 eV (570 for ωB97M-V). D3 is the dftd3 library's, with zero damping for RPBE and Becke–Johnson damping for HSE06. The free adsorbate is in a box, at Γ, relaxed from a conformer that the learned potential OrbMol chose. The DFT code's cutoffs are the middle of a smooth edge, and its single points have its search for lower electronic states. The slab's runs have no spin, and that with the adsorbate was tested for a magnetic state.", "slab": "The slab was cut from the bulk crystal, with 3 trilayers, of which the lowest is held. Its back is bare and relaxed. Its cell has 72 O and 36 Zr, and one adsorbate on one side, which is 0.75 per nm².", "search": "The learned potential PET-MAD with D3 and another learned potential proposed poses from 240 starts and 64 further moves. DFT took a few steps in 10 trials, and went on to relax 5. The search was for the whole molecule, and didn't look for its reactions, whose products may lie much lower. Starts were put in contact, so a barrier may lie between the gas and a structure here.", "known_errors": "Against 25 measured energies of small molecules on bare MgO, TiO₂ and ZnO, r²SCAN+rVV10 passed our check. It missed them by 0.12 eV on average (20% of their mean), always binding too strongly, and changes between like cases by 0.08 eV (23%). The other methods' errors in the energies were 9% in rev-vdW-DF2, 17% in RPBE-D3, 24% in HSE06-D3 and 19% in ωB97M-V. In 76 adsorptions of molecules on silicon and, less often, its oxide and nitride, mostly weak ones, the mean differences from our values corrected to CCSD(T) were 8% (0.05 eV) for r²SCAN+rVV10, 10% for rev-vdW-DF2, 12% for ωB97M-V, 15% for RPBE-D3 and 17% for HSE06-D3. In 70 random cases, two searches that were at least as thorough as this one differed by over 0.05 eV in five (by up to 1.2 eV, or about 50%), and in a sixth only one of them found a minimum with the molecule whole. So a lower structure is missed in a few per cent or more. In 25 cases, 1.3 to 2 times the area moved the energy by 0.02 eV on average (1%), and 0.19 at most. In 27 cases on nine crystalline faces, a slab half as thick again moved it by 0.01 eV on average (1%) and 0.08 at most, but on rutile TiO₂(110) the thickness moved it by up to 0.3 eV (12%).", "adsorption_energy_eV": {"r²SCAN+rVV10": -1.69, "rev-vdW-DF2": -1.46, "RPBE-D3": -1.48, "HSE06-D3": -1.84, "ωB97M-V": -1.86}, "agreement": "The 5 functionals agree on the sign. They span 0.40 eV, or 24% of r²SCAN+rVV10's value.", "log10_of_the_desorption_rate_per_s": {"about": "Only an estimate, which takes the binding energy for the barrier. Its prefactor of 1e16 per second is assumed, and could be off by two or three powers of ten. Each 0.1 eV of error in the energy is about another, and r²SCAN+rVV10 mostly binds too strongly, so the true rate is probably higher, and may lie outside the range. A reaction may come first.", "150 °C": {"r²SCAN+rVV10": -4, "range_over_the_functionals": [-6, -1]}, "300 °C": {"r²SCAN+rVV10": 1, "range_over_the_functionals": [0, 3]}}, "in_r²SCAN+rVV10": {"geometry": {"about": "A bond here is a distance within 0.4 Å of the sum of two covalent radii, or 0.3 Å with H.", "binding": "Its N is bonded to 1 Zr of the surface. It donates 1 hydrogen bond.", "bonds_to_the_surface": {"adsorbate N (which had bonds to 1 C and 2 H) to surface Zr (which had bonds to 6 O)": {"ang": [2.48], "bond_index_ICOBI": [0.3]}}, "hydrogen_bonds_ang": [{"adsorbate N–H···O": 2.2}], "height_of_its_lowest_N_over_the_outermost_O_ang": 1.16, "its_most_changed_bonds_free_and_adsorbed_ang": {"C–N": [[1.39, 1.431]], "N–H": [[1.007, 1.024], [1.007, 1.016]]}, "angles_free_and_adsorbed_deg": {"at its bonded N": [[112.3, 115.4, 115.4], [109.3, 110.0, 111.3]]}, "largest_move_in_the_slab_but_for_H_ang": {"O": 0.24}, "shortest_distance_to_its_periodic_images_ang": 6.8}, "parts_of_the_energy_eV": {"straining_the_slab": 0.23, "straining_the_adsorbate": 0.09, "joining_the_two_in_those_shapes": -2.01}, "rVV10's_term_within_the_whole_eV": -0.53, "bader_charges_e": {"net_on_the_adsorbate's_atoms": 0.07, "at_its_closest_bonds_before_and_after": {"adsorbate N (which had bonds to 1 C and 2 H)": [-1.15, -1.17], "surface Zr (which had bonds to 6 O)": [2.65, 2.66]}}, "dipole_of_the_free_adsorbate_debye": 1.7, "shift_of_the_vacuum_level_on_adsorption_eV": -0.64, "other_relaxed_structures": [{"binding": "1 of its C is bonded to 1 Zr of the surface. It donates 1 hydrogen bond.", "closest_bonds": ["adsorbate C (which had bonds to 2 C and 1 H) to surface Zr (which had bonds to 6 O), 2.90 Å"], "energy_from_the_same_zero_eV": -1.31}], "structure": {"about": "In Å, from the slab's nearest atom, with z along the outward normal.", "cell_ang": [[11.97, 0.0, 0.0], [-4.981, 11.115, 0.0], [0.0, 0.0, 30.0]], "adsorbate": ["N -1.17 -2.62 1.17", "C 0.06 -3.23 1.59", "C 0.12 -4.60 1.86", "C 1.31 -5.17 2.28", "C 2.45 -4.40 2.44", "C 2.40 -3.04 2.15", "C 1.21 -2.45 1.73", "H -1.04 -1.61 1.07", "H -1.91 -2.80 1.84", "H -0.76 -5.21 1.72", "H 1.33 -6.24 2.47", "H 3.38 -4.85 2.76", "H 3.28 -2.42 2.28", "H 1.16 -1.39 1.53"], "nearest_atoms_of_the_slab": ["O 0.00 0.00 0.00", "O -2.73 -0.85 -0.50", "Zr -2.09 -2.99 -1.10", "O -0.62 -7.31 0.01", "O -0.08 -2.40 -1.36", "O 3.02 -0.81 -0.45", "O -0.86 -4.76 -1.00", "Zr 1.16 -0.74 -1.47", "O 3.00 -4.65 -0.60", "O -3.30 -4.56 -0.41", "Zr -2.15 -6.44 -0.92", "Zr -1.48 0.99 -0.92", "Zr 4.18 -2.74 -0.89", "Zr 1.08 -4.22 -1.44", "O 5.70 -3.63 0.02", "O 2.35 -8.23 -0.44"]}}, "orbital_levels_from_the_vacuum_eV": {"about": "A thin slab's edges differ from a thick crystal's, and may be those of either face. An empty level within 1.2 eV of the vacuum is left out.", "r²SCAN+rVV10": {"clean_slab_over_the_whole_zone": {"highest_filled": -6.85, "lowest_empty": -2.74}, "free_adsorbate": {"highest_filled": -5.13}, "with_the_adsorbate_on_the_mesh": {"highest_filled": -6.24, "lowest_empty": -2.08, "shares_of_those_on_the_adsorbate": [0.0, 0.01]}}, "HSE06": {"clean_slab_over_the_whole_zone": {"highest_filled": -7.54, "lowest_empty": -2.34}, "free_adsorbate": {"highest_filled": -5.62}, "with_the_adsorbate_on_the_mesh": {"highest_filled": -6.73, "lowest_empty": -1.69, "shares_of_those_on_the_adsorbate": [0.86, 0.01]}}}, "runs_below": "They are those on the slab with its adsorbate, and any that ran out of memory. The references' had like inputs, and are left out with their warnings. The first steps were stopped after six on purpose, which the DFT code can call a failure.", "run_times": ["relaxations with a learned potential, and not DFT (122 atoms): 35 s on one shared H100.", "search for poses with the learned potential PET-MAD-S 1.6.0 and D3 (122 atoms): 2,095 s on 16 vCPUs (AMD EPYC).", "r²SCAN+rVV10 first steps from several poses in the DFT code, 3 runs (122 atoms): 246 to 564 s each on 8 vCPUs (AMD EPYC).", "r²SCAN+rVV10 relaxation, 5 runs (122 atoms): 73 to 395 s each on 8 vCPUs (AMD EPYC).", "r²SCAN+rVV10 single point, 3 runs (122 atoms): 538 to 588 s each on 8 vCPUs (AMD EPYC).", "rev-vdW-DF2 and RPBE single points (122 atoms): 63 s on 8 vCPUs (AMD EPYC).", "HSE06 single point (122 atoms): 22 s on one H200.", "ωB97M-V single point (122 atoms): 37 s on one H200."]}